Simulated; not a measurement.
{"formula": "Mg2Rh3Ga", "space_group": "Cmmm", "property": "relaxed structure and formation energy", "method": {"name": "r²SCAN", "program": "dft", "known_error": "On alloys and other crystals with few anions or none in our tests, it missed measured formation enthalpies by 0.05 eV per atom and volumes by 1.5% on average. Its competing phases and elements may have used any of our builds. Put on one zero, their energies agreed within 0.13 meV per atom in nine of ten, but about one magnetic run in fifty ended in another state."}, "notes": ["A learned potential took the relaxation's first steps, and DFT finished it. No distortion of lower symmetry was looked for, except any that an order of spins or orbitals brings, so the crystal may be unstable against one.", "The hull is built from a list of measured and predicted phases of these elements, in the same method. Most of those were relaxed by a learned potential and then loosely by DFT, which in a few left the potential's cell as it was.", "In our tests the cohesive energies of 22 transition metals missed by 0.4 eV per atom on average, and a compound carries its elements' errors in proportion.", "The states at the Fermi level are averaged over about 0.1 eV.", "A label such as Rh1 counts that element's sites, in the structure's order.", "The formation energy is relative to hcp Mg, fcc Rh and α-Ga."], "structure": {"cell": {"a": 4.315, "b": 12.936, "c": 3.053}, "sites": [["Mg", "4i", 0, 0.3309, 0], ["Rh", "2c", 0.5, 0, 0.5], ["Rh", "4j", 0, 0.1592, 0.5], ["Ga", "2a", 0, 0, 0]], "relaxed_in": "r²SCAN", "before_relaxation": {"source": "a calculated one from the Alexandria database", "space_group": "Cmmm", "cell": {"a": 4.357, "b": 13.049, "c": 3.089}, "sites": [["Mg", "4i", 0, 0.3308, 0], ["Rh", "2c", 0.5, 0, 0.5], ["Rh", "4j", 0, 0.1593, 0.5], ["Ga", "2a", 0, 0, 0]]}}, "values": {"formation_energy_eV_per_atom": -0.646, "energy_above_hull_meV_per_atom": 6, "cohesive_energy_eV_per_atom": 4.41, "band_gap_eV": 0.0, "states_at_fermi_level_per_eV_per_atom": 0.34, "unenhanced_sommerfeld_coefficient_mJ_per_K2_per_mol_of_atoms": 0.81, "density_g_per_cm3": 8.32, "volume_Å3_per_atom": 14.2, "magnetic_order": "none", "dimensions_of_bonding": 3, "is_polar": false, "nearest_neighbours_Å": {"Rh–Ga": 2.56, "Mg–Rh": 2.65}, "neighbours": {"Mg": "8 Rh (4 at 2.65, 2 at 2.67 and 2 at 2.70 Å), 4 Mg (2 at 3.01 and 2 at 3.05 Å) and 2 Ga at 3.07 Å", "Rh1": "4 Ga at 2.64 Å, 4 Mg at 2.67 Å and 6 Rh (4 at 2.98 and 2 at 3.05 Å)", "Rh2": "2 Ga at 2.56 Å, 6 Mg (4 at 2.65 and 2 at 2.70 Å) and 4 Rh (2 at 2.98 and 2 at 3.05 Å)", "Ga": "8 Rh (4 at 2.56 and 4 at 2.64 Å), 2 Ga at 3.05 Å and 4 Mg at 3.07 Å"}, "lowest_mixture_of_other_formulas": [{"formula": "Mg5Rh6Ga", "space_group": "Immm", "share_of_atoms": 0.5, "formation_energy_eV_per_atom": -0.562, "structure_is_from": "Alexandria"}, {"formula": "MgRh2Ga", "space_group": "Fm-3m", "share_of_atoms": 0.5, "formation_energy_eV_per_atom": -0.731, "structure_is_from": "the Materials Project"}], "energy_above_that_mixture_meV_per_atom": 1}, "notes_on_the_results": {"notes": ["The crystal lies 6 meV per atom above another structure of this formula, one built by analogy with a form of Mg₂Rh₃Sn, in space group P-3m1. That structure has a formation energy of −0.651 eV per atom and 14.2 Å³ per atom, and is listed with 6 atoms in its primitive cell. On its own mesh of k-points, that structure's gap is zero in r²SCAN.", "The relaxed crystal is itself among the listed phases, one from Alexandria.", "No lower state came from starting with parallel spins."]}, "run_times": {"relaxation_and_ground_state": ["The learned potential PET-MAD, first guess at the structure, which DFT may not use (6 atoms): 11 s on 4 vCPUs (Intel Xeon).", "r²SCAN single point, 5 runs (6 atoms): from 7 s (384 k-points, light settings) to 14 s (1,080 k-points) on 4 vCPUs (AMD EPYC), summing to 54 s.", "r²SCAN relaxation (6 atoms, 432 k-points, 5 steps): 16 s on 4 vCPUs (AMD EPYC).", "r²SCAN single point with band energies (6 atoms, 486 k-points, bands at 406 k-points): 10 s on 16 vCPUs (AMD EPYC).", "Together these used 8.1 vCPU-minutes."]}}